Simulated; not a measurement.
{"formula": "Mn3Ge", "space_group": "Pm-3m", "property": "optical response and colour of a metal", "method": {"name": "r²SCAN", "program": "dft", "known_error": "In our tests on 21 metals, its reflectance near 633 nm missed the measured one by 4 percentage points in the median, but by 19 to 28 in copper, TiN and AuAl₂, and in an earlier test by 38 in VN."}, "notes": ["The spectrum is that of independent particles, without local fields or spin–orbit coupling. The free electrons' damping isn't calculated, but taken as 0.1 eV. The transitions between bands are smeared by 0.1 eV, and their lifetimes, which would smooth peaks and dips, are left out.", "A reflectance is a flat surface's at normal incidence, and the colour is that of its mirror reflection in daylight. They and ε are means over polarisations. The film is free-standing and has that mean ε, and the sunlight is AM1.5G. The sphere is far smaller than the wavelength, and a value for a range is a mean over photon energy. The dip is the lowest clear local minimum from 390 to 750 nm, and its place is only rough.", "These are the figures of the magnetic order that is given, and can change much with that order. The plasma energy and colour can be far off if the moments are false. Its magnetic order, with its orbitals, has less symmetry than the structure, and so adds to any difference between polarisations. Domains, or warmth, would average that part out.", "The lowest plasmon is taken as the first energy at which ε₁ rises through zero with an ε₂ under 2, or under 5 if that zero is sharp. The strongest peak of energy loss can lie far higher. Over 8 eV ε₁ often grazes zero, so the plasmon can be many eV wide, and another zero could have counted. Its energy hasn't been tested against measurement.", "The remaining notes are on the crystal's structure and ground state.", "A non-collinear magnetic order, of which none was calculated, may be lower.", "r²SCAN can give a metal moments that are too large, or that the real one lacks, and can choose the wrong order.", "r²SCAN's large moments on Mn made several metals' volumes over 5% too large in our tests."], "caution": "The crystal's structure or ground state is in some doubt; see the notes after the results.", "values": {"unscreened_plasma_energy_of_free_electrons_eV": 2.09, "lowest_plasmon_eV": 17.47, "interband_onset_eV": null, "reflectance_percent": {"450 nm": 50, "550 nm": 57, "633 nm": 53, "650 nm": 52}, "permittivity_at_633_nm": {"ε1": 4.1, "ε2": 22}, "dip_in_reflectance": {"wavelength_nm": 660, "reflectance_percent": 52}, "interband_ε2": {"0.5 eV": 68, "0.75 eV": 53, "1 eV": 47, "1.25 eV": 39, "1.5 eV": 26, "2 eV": 23, "3 eV": 12, "5 eV": 9.5}, "colour_CIELAB": {"L*": 79, "a*": -4, "b*": 4, "C*": 6}, "sunlight_absorbed_by_an_opaque_piece_percent": 42, "daylight_through_a_10_nm_film_percent": 20, "width_of_hyperbolic_range_eV": null, "absorption_of_a_small_sphere_in_water_um2_per_um3": {"400 to 700 nm": 15, "700 to 1350 nm": 4.7}, "mean_interband_ε2_from_800_to_2500_nm": 46}, "structure": {"cell": {"a": 3.809}, "sites": [["Mn", "3c", 0, 0.5, 0.5], ["Ge", "1a", 0, 0, 0]], "relaxed_in": "r²SCAN", "starting_structure": "a calculated one from the Materials Project"}, "ground_state": {"method": "r²SCAN", "program": "dft", "energy_above_hull_meV_per_atom": 16, "magnetic_order": "antiferromagnetic"}, "notes_on_the_results": {"notes": ["The mean ε₁ first rises through zero at 0.15 eV, but with an ε₂ of 159 that is too damped to count as a plasmon. The lowest zero that is sharp, or has little loss, is the plasmon at 17.47 eV.", "Up to 8 eV, the mean ε₂ of the transitions between bands has a local peak of 8.8 at 6.5 eV. It is already over 1 at 0.3 eV, the lowest energy that is looked at, so no onset is given. A clear window, in which it stays under 1 just above the plasmon, is looked for only where the plasmon lies under 5 eV.", "At 633 nm, by axis, ε is −0.52 + 24i along c, 6.5 + 21i along a and 6.5 + 21i along b. Depending on the polarisation, the reflectance runs from 51 to 57%, a contrast of 6 points.", "The absorption of a small sphere of it in water has no strong, clear peak between 0.5 and 5 eV, but rises to 54 μm² per μm³ by 5 eV. The sphere's plasmon needs ε₁ near −3.5 and a small ε₂.", "From 5.69 eV to 6.39 eV, ε₁ is negative for one polarisation and positive for another, and that is the widest of several such stretches. But to count as hyperbolic it has to be larger in size than ε₂ in both, and no such range is 0.05 eV wide. Within that stretch it comes nearest at 6.20 eV, where ε is −0.63 + 7.4i along c and 0.69 + 8.2i along a.", "The order of its spins splits polarisations that the structure makes alike, so its contrast between polarisations and any hyperbolic range may owe something to that order, and aren't given as values.", "The remaining notes are on the crystal's structure and ground state.", "In its magnetic order, a distortion strains the crystal by up to 1.4% and shifts atoms by up to 0.07 Å, which is averaged out in the structure that is given."]}, "run_times": {"this_property": ["r²SCAN single point with independent-particle optics (8 atoms, 2,000 k-points, 65 empty bands, spin-polarised): 15 min on 16 vCPUs (AMD EPYC)."]}}